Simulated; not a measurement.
{"formula": "C15H17N3O3S", "space_group": "P-1", "property": "relaxed structure and formation energy", "method": {"name": "r²SCAN+rVV10", "program": "dft", "known_error": "On molecular and organic crystals with hydrogen in our tests, none with a Hubbard U, it put 14 formation energies 0.1 eV per atom below their measured enthalpies, and made volumes 5% too small, on average. Its competing phases and elements may have used any of our builds. Put on one zero, their energies agreed within 0.13 meV per atom in nine of ten, but about one magnetic run in fifty ended in another state."}, "notes": ["The hull is built from a list of measured and predicted phases of these elements, in the same method. Most of those were relaxed by a learned potential and then loosely by DFT, which in a few left the potential's cell as it was.", "The formation energy leaves out zero-point energy, which matters with so much hydrogen, and in our tests those of compounds rich in N–H bonds lay 0.06 to 0.19 eV per atom below their measured enthalpies.", "The cohesive energy is relative to free atoms, and not to free molecules.", "An organic compound can lie far above the hull and still keep, since its bonds change only over high barriers.", "The groups are judged by their atoms' distances, and leave out bonds to metals.", "A label such as C1 counts that element's sites, in the structure's order.", "The formation energy is relative to graphite, H₂ molecules, O₂ molecules, N₂ molecules and orthorhombic S₈.", "Our list of phases has no other structure of this formula, so none was compared.", "In a crystal of molecules, the gap in r²SCAN+rVV10 was typically 35 to 45% narrower than by G₀W₀ in our tests."], "values": {"formation_energy_eV_per_atom": -0.172, "energy_above_hull_meV_per_atom": 220, "cohesive_energy_eV_per_atom": 4.82, "band_gap_eV": 2.09, "gap_is_direct": false, "least_direct_gap_eV": 2.2, "density_g_per_cm3": 1.5, "volume_Å3_per_atom": 9.05, "magnetic_order": "none", "covalent_groups_of_non_metals_per_formula_unit": {"C15H17N3O3S": 1}, "dimensions_of_bonding": 0, "is_polar": false, "nearest_neighbours_Å": {"H–N": 1.02, "C–H": 1.08, "C–O": 1.21, "C–N": 1.29, "C–C": 1.37, "C–S": 1.68}, "neighbours": {"C1 and C13": "3 H at 1.09 Å and 1 C at 1.50 to 1.51 Å", "C2 and C11": "1 O at 1.35 to 1.36 Å and 2 C at 1.39 to 1.41 Å", "C3": "3 C (1 at 1.40 and 2 at 1.41 Å)", "C4": "2 N at 1.33 and 1.37 Å (115° apart) and 1 S at 1.68 Å", "C5": "2 H at 1.09 and 1.10 Å (107° apart), 1 N at 1.45 Å and 1 C at 1.51 Å (N–C–C 110°)", "C6, C7, C8 and C12": "1 H at 1.08 Å and 2 C at 1.37 to 1.41 Å (C–C–C 118 to 123°)", "C9": "3 C (1 at 1.37, 1 at 1.46 and 1 at 1.47 Å)", "C10": "2 O at 1.21 and 1.40 Å and 1 C at 1.47 Å", "C14": "1 N at 1.29 Å and 2 C at 1.46 and 1.50 Å", "C15": "3 H at 1.09 Å and 1 O at 1.43 Å", "H1, H2, H3, H4, H5, H6, H7, H10, H11, H12, H13, H14, H15, H16 and H17": "1 C at 1.08 to 1.10 Å", "H8": "1 N at 1.03 Å, facing 1 S at 2.37 Å (N–H···S 177°)", "H9": "1 N at 1.02 Å, facing 1 O at 2.30 Å (N–H···O 178°)", "O1 and O3": "2 C at 1.35 to 1.43 Å (117 to 124° apart)", "O2": "1 C at 1.21 Å", "N1": "1 H at 1.02 Å and 2 C at 1.33 and 1.45 Å (C–N–C 124°)", "N2": "1 H at 1.03 Å, 1 N at 1.34 Å and 1 C at 1.37 Å (N–N–C 115°)", "N3": "1 C at 1.29 Å and 1 N at 1.34 Å (C–N–N 123°)", "S": "1 C at 1.68 Å"}, "lowest_mixture_of_other_formulas": [{"formula": "C", "share_of_atoms": 0.385}, {"formula": "(NH4)2S", "space_group": "Fm-3m", "share_of_atoms": 0.282, "formation_energy_eV_per_atom": -0.377, "structure_is_from": "OQMD"}, {"formula": "NH3·H2O", "space_group": "Pbca", "share_of_atoms": 0.179, "formation_energy_eV_per_atom": -0.675}, {"formula": "H2O", "space_group": "R-3", "share_of_atoms": 0.154, "formation_energy_eV_per_atom": -1.067, "structure_is_from": "the Materials Project"}], "energy_above_that_mixture_meV_per_atom": 220}, "structure": {"cell": {"a": 7.512, "b": 7.816, "c": 13.033, "alpha": 87.01, "beta": 87.03, "gamma": 67.58}, "sites": [["C", "2i", 0.0065, 0.3588, 0.4024], ["C", "2i", 0.0196, 0.7986, 0.3069], ["C", "2i", 0.0478, 0.6926, 0.2198], ["C", "2i", 0.0524, 0.1459, 0.1506], ["C", "2i", 0.0755, 0.6794, 0.6933], ["C", "2i", 0.1146, 0.2841, 0.8378], ["C", "2i", 0.1696, 0.7879, 0.3681], ["C", "2i", 0.2363, 0.5669, 0.1968], ["C", "2i", 0.2972, 0.1653, 0.8107], ["C", "2i", 0.3251, 0.0568, 0.7186], ["C", "2i", 0.3546, 0.6636, 0.3424], ["C", "2i", 0.387, 0.5506, 0.257], ["C", "2i", 0.4424, 0.2788, 0.9546], ["C", "2i", 0.4621, 0.1464, 0.8718], ["C", "2i", 0.4821, 0.7493, 0.4853], ["H", "2i", 0.0879, 0.2307, 0.4452], ["H", "2i", 0.1102, 0.5557, 0.5472], ["H", "2i", 0.1024, 0.432, 0.3828], ["H", "2i", 0.0907, 0.3644, 0.9062], ["H", "2i", 0.1395, 0.8751, 0.4336], ["H", "2i", 0.1599, 0.5498, 0.7336], ["H", "2i", 0.1734, 0.7513, 0.6743], ["H", "2i", 0.1984, 0.9578, 0.0401], ["H", "2i", 0.2185, 0.1564, 0.263], ["H", "2i", 0.2608, 0.4814, 0.1306], ["H", "2i", 0.3284, 0.4135, 0.9396], ["H", "2i", 0.4143, 0.2238, 0.0299], ["H", "2i", 0.3883, 0.7142, 0.542], ["H", "2i", 0.3765, 0.2879, 0.4832], ["H", "2i", 0.4231, 0.8971, 0.4652], ["H", "2i", 0.4239, 0.6981, 0.0414], ["H", "2i", 0.4687, 0.5475, 0.7608], ["O", "2i", 0.1599, 0.0839, 0.6646], ["O", "2i", 0.4722, 0.9478, 0.6806], ["O", "2i", 0.489, 0.3577, 0.6045], ["N", "2i", 0.0798, 0.2074, 0.2395], ["N", "2i", 0.2148, 0.0239, 0.1032], ["N", "2i", 0.3794, 0.9883, 0.1518], ["S", "2i", 0.1652, 0.7896, 0.9015]], "relaxed_in": "r²SCAN+rVV10", "before_relaxation": {"source": "a measured one from the Crystallography Open Database", "space_group": "P-1", "cell": {"a": 7.526, "b": 8.028, "c": 13.538, "alpha": 89.67, "beta": 87.44, "gamma": 67.78}, "sites": [["C", "2i", 0.006, 0.3593, 0.3957], ["C", "2i", 0.0152, 0.8022, 0.3032], ["C", "2i", 0.0455, 0.6963, 0.2185], ["C", "2i", 0.0522, 0.146, 0.1503], ["C", "2i", 0.0758, 0.6756, 0.6971], ["C", "2i", 0.118, 0.2793, 0.8386], ["C", "2i", 0.1625, 0.7905, 0.3638], ["C", "2i", 0.2323, 0.5741, 0.1961], ["C", "2i", 0.2976, 0.1629, 0.8126], ["C", "2i", 0.3266, 0.0545, 0.7208], ["C", "2i", 0.346, 0.6692, 0.339], ["C", "2i", 0.3809, 0.5588, 0.2541], ["C", "2i", 0.4364, 0.2671, 0.9595], ["C", "2i", 0.463, 0.141, 0.8739], ["C", "2i", 0.4765, 0.7507, 0.4804], ["H", "2i", 0.068, 0.2479, 0.4291], ["H", "2i", 0.0956, 0.5603, 0.5619], ["H", "2i", 0.098, 0.4128, 0.3795], ["H", "2i", 0.0998, 0.3469, 0.8964], ["H", "2i", 0.1386, 0.8627, 0.4201], ["H", "2i", 0.1417, 0.5629, 0.7301], ["H", "2i", 0.1682, 0.7304, 0.681], ["H", "2i", 0.195, 0.977, 0.051], ["H", "2i", 0.212, 0.158, 0.252], ["H", "2i", 0.2558, 0.5012, 0.14], ["H", "2i", 0.3477, 0.3848, 0.9432], ["H", "2i", 0.3867, 0.2243, 0.0165], ["H", "2i", 0.3965, 0.718, 0.5275], ["H", "2i", 0.4011, 0.2718, 0.4924], ["H", "2i", 0.416, 0.8762, 0.4655], ["H", "2i", 0.4422, 0.7271, 0.0263], ["H", "2i", 0.496, 0.5237, 0.7621], ["O", "2i", 0.1647, 0.08, 0.6684], ["O", "2i", 0.473, 0.9478, 0.6844], ["O", "2i", 0.4965, 0.3546, 0.6088], ["N", "2i", 0.0788, 0.2046, 0.2375], ["N", "2i", 0.2142, 0.0237, 0.1045], ["N", "2i", 0.3798, 0.9856, 0.153], ["S", "2i", 0.1596, 0.7849, 0.9027]]}}, "measured": ["Measured at 295 K: a = 7.526 Å, b = 8.028 Å, c = 13.538 Å, α = 89.67°, β = 87.44° and γ = 67.78° (Kalaiarasi et al., RSC Advances, 2018; COD 7229877). The relaxed volume is 6.7% smaller. In the measured cell, the relaxed fractional coordinates put every atom but H within 0.14 Å of its measured place, and every H within 0.37 Å. A measured place of H is often rough, above all where it was found with X-rays, which hardly see H and put it too near the atom that it is bonded to."], "notes_on_the_results": {"notes": ["DFT reaches this structure both by itself and after a learned potential has taken the relaxation's first steps. No distortion of lower symmetry was looked for, except any that an order of spins or orbitals brings, so the crystal may be unstable against one.", "Its volume ends 7% smaller than in the measured structure from which it began. The calculation leaves out thermal and zero-point expansion.", "The strongest bonds, judged by their lengths, form separate C₁₅H₁₇O₃N₃S groups, and the shortest contact between those is H–H at 2.25 Å. Between atoms other than H it is C–O at 3.03 Å.", "No moments survive from a start with parallel spins.", "The band gap is indirect, from the zone-boundary point k = (0.5, 0, 0.5) to Γ. The least direct gap lies at the zone-boundary point k = (0.5, 0, 0.5). Here k is in the reciprocal axes of the conventional cell."]}, "run_times": {"relaxation_and_ground_state": ["The learned potential PET-MAD, first guess at the structure, which DFT may not use (78 atoms): 40 s on 4 vCPUs (Intel Xeon).", "r²SCAN+rVV10 single point, 2 runs (78 atoms, spin-polarised): 16 s (12 k-points) and 40 s (18 k-points) on 16 vCPUs.", "r²SCAN+rVV10 relaxation, 5 runs (78 atoms): from 16 s (18 k-points, 2 steps) to 53 s (12 k-points, 18 steps) on 16 vCPUs (AMD EPYC), summing to 2.8 min.", "r²SCAN+rVV10 single point with band energies, 3 runs (78 atoms, 18 k-points): from 12 s (bands at 15 k-points) to 29 s (bands at 44 k-points) on 16 vCPUs (AMD EPYC), summing to 63 s.", "Together these used 80 vCPU-minutes."]}}